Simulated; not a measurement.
{"series": "N in place of O in the middle of the oxide, for amorphous SiO₂ between electrodes, by the electrode", "what_changes": "the electrode", "about": "These values are gathered from the members' own records, and the series may have further members that aren't given here. A pair of members is compared in the methods that have both. The methods disagree on it if two put it in opposite orders, each by more than any stated margin, and it's otherwise too close to tell if one is within that margin. Signs are counted likewise. A percentage is null where the mean size is within the margin. Agreement between methods doesn't show that they're right.", "quantities": [{"quantity": "the formation energy at the electrode's Fermi level, with atoms from their elements, in eV", "methods_and_checks": ["Plane-wave PAW DFT, with waves that fade out about a cutoff of 510 eV and end at 561, a shifted 2×2×1 k-mesh and 0.2 eV of Gaussian smearing, extrapolated to none. The meta-GGA r²SCAN relaxed all the atoms, and so did the screened hybrid HSE06 for a defect that was put over 3.5 Å into the oxide. The other values, with the meta-GGA LAK's and the GGA PBEsol's, are single points on r²SCAN's structures. Each functional's last run had a search for lower electronic states, and a free spin unless a note says otherwise. A hybrid gives the oxide the widest gap of these, and is the least suited to the metal. Against 10 measured barriers for electrons, in stacks with stoichiometric interfaces, HSE06 was 1.34 eV off on average (42% of their size), mostly too low. That failed our check, as it did no better between like cases than predicting no change. Against 8 measured barriers for electrons, in stacks with oxidised interfaces, HSE06 was 0.80 eV off on average (25% of their size), mostly too low. That failed our check, as it did no better between like cases than predicting no change. A defect's shift of the barrier had the measured sign in 9 of 9 cases in HSE06, as a median over sites, though 7 of those medians were under 0.1 eV. No formation energy or size of a shift was checked. The members also differ in their sites' own bonding. Each stack has its own density, of 6 to 11 × 10¹³ defects per cm², and no energy is corrected to a lone defect."], "members": [{"member": "Mo(110) with 1.8 more O per nm², 8.9 Å from the electrode's outer plane at interface 1, in the amorphous SiO₂, where O148 had two Si", "note": "Its charge state is −1 in HSE06, LAK and r²SCAN. In HSE06 and r²SCAN the bonding also changed over 5 Å from the defect (Mo70–O208, Mo70–O207, Mo7–O154 and Mo11–O122), which is particular to this model, and the bands' shifts include that dipole. Atoms there moved by up to 0.9 Å, so in another cell the energy could differ by half an eV or more. By a continuum model that is good to about a factor of two, with a charge of −1 its periodic copies raise the formation energy by roughly 0.3 eV, against a lone defect's between the same electrodes. ", "HSE06": 4.55, "LAK": 4.38, "r²SCAN": 4.51}, {"member": "Ru(0001) with 1.1 more O per nm², 9.7 Å from the electrode's outer plane at interface 1, in the amorphous SiO₂, where O87 had two Si", "note": "Its charge state is −1 in HSE06, LAK and r²SCAN. In HSE06 and r²SCAN the bonding also changed over 5 Å from the defect (Ru74–O181, Ru74–O165 and Ru75–O181), which is particular to this model, and the bands' shifts include that dipole. Atoms there moved by up to 1.1 Å, so in another cell the energy could differ by half an eV or more. By a continuum model that is good to about a factor of two, with a charge of −1 its periodic copies raise the formation energy by roughly 0.5 eV, against a lone defect's between the same electrodes. With a free spin HSE06 makes a false magnet of this electrode (0.32 μB on its average atom), which its values here include. In HSE06 the spins of far atoms differ from the clean stack's, which adds noise to that energy.", "HSE06": 4.97, "LAK": 4.77, "r²SCAN": 4.89}, {"member": "TaN(001) with 4.0 more O per nm², 9.5 Å from the electrode's outer plane at interface 1, in the amorphous SiO₂, where O224 had two Si", "HSE06": 5.25, "LAK": 4.86, "r²SCAN": 4.98}, {"member": "TiN(001) with 1.7 more O per nm², 9.7 Å from the electrode's outer plane at interface 1, in the amorphous SiO₂, where O247 had two Si", "note": "Its charge state is −1 in HSE06. By a continuum model that is good to about a factor of two, with a charge of −1 its periodic copies raise the formation energy by roughly 0.3 eV, against a lone defect's between the same electrodes.", "HSE06": 4.66, "LAK": 4.55, "r²SCAN": 4.62}, {"member": "W(110) with 1.8 more O per nm², 9.2 Å from the electrode's outer plane at interface 1, in the amorphous SiO₂, where O177 had two Si", "note": "Its charge state is −1 in HSE06, LAK and r²SCAN. By a continuum model that is good to about a factor of two, with a charge of −1 its periodic copies raise the formation energy by roughly 0.3 eV, against a lone defect's between the same electrodes. ", "HSE06": 4.57, "LAK": 4.43, "r²SCAN": 4.47}], "agreement": {"margin": 0.05, "all methods": {"on_each_member's_sign": {"agree": 5, "disagree": 0}, "on_each_pair's_order": {"agree": 9, "disagree": 0, "too_close_to_tell": 1}}, "LAK against HSE06": {"on_each_member's_sign": {"agree": 5, "disagree": 0}, "on_each_pair's_order": {"agree": 9, "disagree": 0, "too_close_to_tell": 1}, "mean_difference": -0.202, "mean_absolute_difference_as_percent_of_the_mean_size": 4.2, "mean_absolute_difference_in_changes_between_members_as_percent_of_their_mean_size": 34.4}, "r²SCAN against HSE06": {"on_each_member's_sign": {"agree": 5, "disagree": 0}, "on_each_pair's_order": {"agree": 9, "disagree": 0, "too_close_to_tell": 1}, "mean_difference": -0.106, "mean_absolute_difference_as_percent_of_the_mean_size": 2.2, "mean_absolute_difference_in_changes_between_members_as_percent_of_their_mean_size": 28.9}}}]}